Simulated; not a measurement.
{"material": "amorphous SiO₂/largely crystalline HfO₂ with an oxide layer of Ag, at 10.9×10¹⁴ cations/cm²", "family": "thinner and thicker dipole layers between amorphous silica and largely crystalline hafnia", "design": {"dopant": "Ag", "codopant": null, "share": 50, "cations": 12}, "added_cations_1e14_per_cm2": {"Ag": 10.88}, "method": "Learned potentials made this structure. NEP89 quenched the two films, and PET-MAD relaxed them, and then, with every mass set to 25 u, melted the middle of the stack at 5000 K, held it at 3200 K for 4.5 ps, cooled it to 1400 K in 9 ps and then to 100 K, and relaxed it. r²SCAN in our DFT code at 500 eV (PAW, Γ point, dipole correction) then relaxed it for up to 12 steps, towards 0.12 eV/Å. Atoms tagged 0 stayed where the potentials put them, and those tagged 2 moved as one body. The undoped stacks' and crystalline oxides' values were calculated beforehand in our DFT code, with the same PAW files. A threshold shift is the vacuum step of a blank, which is the same stack with a layer of HfO₂, less this stack's. The blank's layer has as many cations as this one. What HSE06 adds to the blank is taken from a blank with eight. No cell was tested for whether bonds still join the silica to the hafnia.", "check_against_measurements": {"summary": "At these doses this method failed its check, on La, Al and Y. With 4 cations their shifts from the blank were 0.165 V off (root mean square), where predicting no shift gives 0.166, and with 12 they were 0.37 V off, against 0.29. From the stack with no layer, which wasn't the check's zero, they were 0.05 and 0.20 V off. At both doses the three came out in the measured order, and differences between them were 0.04 and 0.31 V off, against 0.26 and 0.47 for predicting none. The measured values were interpolated or scaled from other doses. The other elements, and the gap, thickness and energy, are unchecked.", "properties": {}}, "limits": "There is no silicon channel, gate metal or fixed charge, and the layer was put at the interface by hand. The potentials have no explicit long-range electrostatics. PET-MAD's energies favour large dipoles more than r²SCAN's do, so it probably exaggerates differences between layers. The slab's free faces can set its gap. The melt's height is fixed by an assumed volume for each oxide, which the added thickness mostly repeats.", "zero_of_the_shifts": "The blank only adds HfO₂ to HfO₂, which should shift nothing, yet its vacuum step lies 0.41 ± 0.05 V from that of the stack with no layer, for an unknown cause. So the zero of these shifts is unsure by about that much, and those from the blank were mostly more negative than the measured ones.", "cells": 111, "threshold_shift_V": {"mean": -1.134, "standard_error": 0.082}, "added_thickness_angstrom": {"mean": 2.869, "standard_error": 0.026}, "slab_gap_r2SCAN_plus_HSE06_opening_eV": {"mean": 2.249, "standard_error": 0.051}, "energy_per_cation_from_crystalline_oxide_eV": {"mean": 0.033, "standard_error": 0.021}, "single_cells_shifts_V": [0.5, -0.19, 0.74, -1.01, -0.56, -0.8, -0.83, -0.96, -0.64, -1.49, -0.83, -0.6, -1.17, -0.74, -0.33, -2.28, -1.74, 0.01, -1.63, -1.29, -2.66, -1.33, -0.39, -1.02, -0.96, -2.18, -1.27, -2.91, -0.46, -2.03, -0.91, -1.59, -1.26, -1.58, -0.96, -1.55, -0.84, -1.9, -0.82, -1.38, -1.33, -0.88, 0.2, -0.28, -0.73, -2.31, -1.02, -0.7, -2.39, 1.11, -1.74, -0.16, -2.75, -0.89, -2.55, -0.63, -1.67, -1.58, 0.08, -1.76, -0.74, -1.12, -2.69, -0.89, -0.27, -2.91, -0.98, -1.06, -2.01, -1.42, 0.55, -2.05, -1.43, 0.78, -1.81, -0.53, 0.27, -1.99, -1.27, -1.69, -2.27, -1.42, -1.63, -1.52, -0.89, -1.89, -0.37, -1.42, -0.02, -2.12, -1.29, -1.54, -1.13, -1.05, -0.08, -2.32, -1.0, 0.1, -2.25, 0.17, -2.28, -0.07, -1.84, -1.66, -0.42, -0.23, -0.81, 0.46, -1.67, -2.04, -2.33], "report": "Means over 111 cells, each ± its standard error. Learned potentials melted, quenched and relaxed them, and r²SCAN relaxed their middles further.\nLeft out: 15 because the gap was under 0.2 eV; 2 because an atom of the melt reached an outer face.\nThreshold shift from the blank: −1.13 ± 0.08 V. Single cells scatter by 0.87 V, with quartiles of −1.72, −1.12 and −0.61 V.\nThat is a dipole of −0.28 ± 0.02 D for each added cation, counted positive where the hafnia's side is positive.\nFrom the stack with no layer, the shift would be −0.73 ± 0.08 V. At this dose that zero came nearer the measurements, on the three elements that were compared.\nFormal ionic charges on the same atoms, with no electronic screening, would give −2.81 ± 0.37 V from the blank.\nIn 3 of the cells, HSE06 at fixed atoms moves the shift by +0.01 ± 0.03 V. That isn't included.\nNo measured shift was compared for Ag.\nAg: effective coordination number 2.7, with Ag–O bonds of 2.26 Å. Of its oxygens, 48% also bind Si and 61% Hf. Its depths have a standard deviation of 2.0 Å.\nAgainst the stack with no layer, Si–O–Si bridges change by −0.4 ± 0.2 a cell, and oxygens on just one Si by +0.9 ± 0.4. Against the blank, whose HfO₂ itself opens about two bridges, they change by +1.9 ± 0.2 and −3.8 ± 0.4.\nThickness added to the stack with no layer: +2.87 ± 0.03 Å. The melt was held 2.98 Å taller, by an assumed 27.4 Å³ for each added cation with its oxygen, so this thickness mostly repeats an input.\nGap of the whole slab: 2.25 ± 0.05 eV, against 5.09 in the blank. It is r²SCAN's mean of 1.30 eV, plus the 0.95 eV that HSE06 adds in 3 of the cells.\nIn r²SCAN the highest filled state lies 51% on Ag, 46% on O, with 6% in the two unmelted outer layers. In r²SCAN the lowest empty state lies 58% on Ag, 37% on O, with 1% in the two unmelted outer layers. A state's shares are as our DFT code divides it among the atoms, and another division would give other shares.\nEnergy to take in a cation from Ag₂O (space group 224, relaxed in r²SCAN in VASP): +0.03 ± 0.02 eV. It includes what the fast quench leaves in the glass.\nThe blank's layer has as many cations as this one. What HSE06 adds to the blank is taken from a blank with eight. No cell was tested for whether bonds still join the silica to the hafnia.\nr²SCAN's root mean square force on the melted atoms was 0.26 eV/Å before it relaxed them. The largest force left in a cell has a median of 0.11 eV/Å, and is at most 1.58.", "run_times": ["melt and quench of 2 cells with the learned potential PET-MAD, 64 runs (162 atoms): 2,714 to 6,648 s each on 4 vCPUs (AMD EPYC, Intel Xeon).", "r²SCAN relaxation in our DFT code, 126 runs (162 atoms): 126 to 1,139 s each on 16 vCPUs (AMD EPYC, Intel Xeon).", "HSE06 single point in our DFT code, 3 runs (162 atoms): 479 to 527 s each on 16 vCPUs (AMD EPYC)."]}